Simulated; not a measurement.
{"formula": "Zn(NH3)CO3", "space_group": "Pna2_1", "property": "point defect", "of": {"defect": "N on Zn's site"}, "method": {"name": "r²SCAN+rVV10 supercell at one k-point, searched from several starting structures in PBEsol, corrected for its size, and set against HSE06's band edges", "program": "VASP 6.6.1, with our DFT code for the band edges and the permittivity, and pydefect 0.10.1 for the correction"}, "notes": ["Charges from +3 to −1 were calculated, in a supercell of 72 atoms whose images lie 9.2 Å apart. There, at one mean-value k-point, away from Γ, VASP relaxed 18 defect structures with PBEsol, and then, with r²SCAN+rVV10, the best at each charge that the defect held. A relaxation stops, often at its first step in the second functional, once it is predicted to gain under 4 meV more in the first or 8 meV in the second, and that gain is counted. One that runs out of steps may have up to 50 meV left. The size correction (after Kumagai and Oba) uses a static permittivity of 4.5 to 5.2 by axis.", "Only the nearest neighbours are listed, so longer bonds may be left out.", "The remaining notes are on the crystal's structure and ground state.", "The gap in r²SCAN+rVV10 is typically 20 to 30% too narrow, by our tests."], "caution": "Some of these results are doubtful; see the notes after them.", "values": {"stable_charges": null, "transition_levels": null, "formation_energy_with_fermi_level_at_valence_band_top_eV": null, "formation_energy_with_fermi_level_in_mid_gap_eV": null}, "structure": {"cell": {"a": 9.197, "b": 7.544, "c": 5.256}, "sites": [["Zn", "4a", 0.1426, 0.1825, 0], ["C", "4a", 0.122, 0.8616, 0.2578], ["O", "4a", 0.0148, 0.1065, 0.7241], ["O", "4a", 0.1606, 0.7188, 0.3731], ["O", "4a", 0.218, 0.9687, 0.1745], ["N", "4a", 0.0607, 0.3455, 0.2605], ["H", "4a", 0.0446, 0.6304, 0.7112], ["H", "4a", 0.0612, 0.2818, 0.4321], ["H", "4a", 0.11, 0.4654, 0.2861]], "relaxed_in": "r²SCAN+rVV10", "starting_structure": "a calculated one from the Materials Project"}, "ground_state": {"method": "r²SCAN+rVV10", "program": "our DFT code", "energy_above_hull_meV_per_atom": 3, "magnetic_order": "none"}, "notes_on_the_results": {"notes": ["The band edges are HSE06's, by our DFT code, 5.8 eV apart. Aligned by the mean electrostatic potential, HSE06's valence-band top lies 0.92 eV below r²SCAN+rVV10's, and its conduction-band bottom 0.55 eV above r²SCAN+rVV10's, whose gap is 4.33 eV with the supercell's settings. Unless it is said below, a deep level stays put while those edges move, so its depth changes by that edge's shift.", "The defect's levels aren't settled, since at a charge of −1 the whole cell rearranged. Started from the same rearrangement, the perfect supercell gains nothing that matters in PBEsol, so the rearrangement is the defect's own, and reaches too far for this cell.", "The study goes on without counting those runs of the defect, so none of the numbers below is settled. That leaves no calculated state at a charge of −1, though one there may be stable. It may lie far lower, so any formation energy below may be far too high, and any charge beyond those that were calculated is a guess. As the Fermi level rises through the gap, the defect's charge goes from +1 to 0. (+1/0) lies 1.43 eV above the valence-band top and 4.37 eV below the conduction-band bottom.", "At a charge of +1, it has 1 N at 1.44 Å and 2 O at 1.45 to 1.49 Å, where Zn had 3 O at 1.95 to 1.98 Å and 1 N at 1.99 Å (of which 1 O is now 3.14 Å away), and lies 1.1 Å off the site, and one H atom has moved 1.6 Å towards the defect's site. At a charge of 0, with one unpaired electron and 75% of the atoms' spin on one N, it has 1 N at 1.38 Å and 1 O at 1.41 Å, where Zn had 3 O at 1.95 to 1.98 Å and 1 N at 1.99 Å (of which 2 O are now 3.06 to 3.20 Å away), and lies 1.6 Å off the site, and one H atom has moved 2.0 Å towards the defect's site.", "Formation energy, not settled: 5.36 eV with the Fermi level in mid-gap (3.93 eV at the valence-band top and 5.36 eV at the conduction-band bottom), with chemical potentials, counted from the elements at 0 K, of −0.34 eV for N and −0.94 eV for Zn, in equilibrium with elemental C, solid ZnO from the Materials Project, solid ZnCO₃ from the Materials Project, solid NH₄CH₂O₂N from the Materials Project and solid (NH₄)₂CO₃·H₂O from OQMD. By these energies the crystal can't form from H₂, N₂ and O₂ at 1000 K and 1 bar (−0.71 eV for H, −1.03 eV for N and −1.10 eV for O), so, of the growths that its competing phases allow, the one that needs the least of those gases is taken, whether or not it is the best. These energies put the crystal 3 meV per atom above its competing phases of other formulas, which is within the functional's error, so it is taken as level with them, which narrows the chemical potentials' range or fixes them.", "At a charge of +1 the defect can capture an electron from the conduction-band bottom, which frees 4.37 eV. Its luminescence isn't settled, since with the atoms held the charge of 0 didn't stay on the defect, so these numbers are only for information. The atoms then move, by 8.9 amu^½ Å in mass-weighted distance, and give 4.12 eV to phonons, so the emission peaks at 0.25 eV. Of that relaxation, 0.30 eV is the correction for the cell's size, mostly for the ions' polarisation beyond it. The motion and its forces are only those within the cell. By the forces that set off that motion, the phonons' mean energy is 12 meV, and so the Huang–Rhys factor is 340. That makes the band 0.53 eV wide at half its height in the cold, and 1.10 eV at 300 K. The two states' parabolas cross 0.00 eV up, which is the classical barrier to capture without light. Any error in HSE06's gap passes into these energies.", "At a charge of −1 at least one starting structure didn't settle, or rearranged the whole cell, and is left out.", "These further numbers aren't settled. A state at a charge of −1 isn't counted, since the whole cell rearranged. If it is counted, then by r²SCAN+rVV10's own states, at +1, 0 and −1, (0/−1) lies 2.59 eV below the conduction-band bottom."], "on_the_method": {"known_error": "This sort of defect wasn't checked systematically, but donors' levels deeper than 0.1 eV were 0.4 eV from measured ones on average, and anion vacancies' 0.6 eV; formation energies were 0.5 eV off for Schottky and Frenkel pairs, nearly all in halides, and a like calculation of neutral oxygen vacancies was 0.8 eV off."}}, "run_times": {"this_property": ["Our DFT code, r²SCAN single point (36 atoms, 45 k-points): 16 s on 4 vCPUs (AMD EPYC).", "Our DFT code, r²SCAN single point (36 atoms, 120 k-points): 16 s on 16 vCPUs (AMD EPYC).", "Our DFT code, r²SCAN single point with band energies (36 atoms, 45 k-points, bands at 54 k-points): 19 s on 16 vCPUs (AMD EPYC).", "Our DFT code, r²SCAN single point with band energies (36 atoms, 45 k-points, bands at 4 k-points): 25 s on 4 vCPUs (AMD EPYC).", "Our DFT code, HSE06 single point (36 atoms, 18 k-points): 58 s on 16 vCPUs (AMD EPYC).", "Our DFT code, r²SCAN single point with band energies (36 atoms, 64 k-points, bands at 4 k-points): 11 s on 16 vCPUs (AMD EPYC).", "Our DFT code, r²SCAN DFPT Γ-point phonons, permittivity and Born charges with their ground state (36 atoms, 45 k-points, further k-points of its own for the field's response): 84 s on 16 vCPUs (AMD EPYC).", "pydefect, finite-size charge corrections, 24 runs: 2 to 3 s each on 4 vCPUs, summing to 57 s.", "Its runs, timed or not, include those on the perfect crystal, and any on an element, but not those behind its hull of competing phases."]}}